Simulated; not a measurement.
{"case": "Be in place of Ge or Si at the interface of Si₀.₅Ge₀.₅ on Si(001)", "method": "The results below are calculated by density functional theory, and not measured. Each follows the name of its functional. The learned potential PET-MAD relaxed 226 starting structures. From its lowest and displacements of the best, r²SCAN in our DFT code (PAW, 500 eV, Gaussian smearing of 0.1 eV) relaxed 25 to 0.02 eV/Å on a shifted 3×3 k-mesh, and gave the listed sites' values on 7×7. The cell keeps the clean superlattice's size. HSE06, also in our DFT code, ran on the whole cell at r²SCAN's structures. Its value is its difference from r²SCAN on 3×3, added to r²SCAN's. Taking that on 2×2 instead moves the energies and shifts that are given by up to 0.08 eV. For 4 of HSE06's sites our DFT code warned that a state with a gap or unpaired electrons might lie lower, which wasn't pursued. Band edges are the bulk crystal's in the same functional, placed in the cell by the potential at its atoms. For the lower density, only each region's lowest site, and any undistorted rival of a distorted one, were relaxed again by r²SCAN in a wider cell, with spin where they had it and values on 4×4. The meshes leave a change of under about 0.03 eV between the densities unresolved. A site has spin only where a moment is given. Nothing has spin–orbit coupling.", "check_against_measurements": "Eight partition energies, of B, P and As between Si or Ge and SiGe and of Be and Zn at junctions on GaAs and InP, were compared with values worked out from measured concentrations, after scaling to the measured alloy where that differed. r²SCAN had the preferred side right in all eight and missed them by 0.05 eV (root mean square), and HSE06 by 0.07 eV, against 0.12 eV for guessing no preference. Arsenic was tested only against Ge, and the values on Si are means over two ordered alloys, of which that with 25% Ge gave P no preference. No measurement tested the segregation energies to the interface itself, the shifts, the offsets, any interstitial, any other dopant or host, or any other sort of junction.", "numerical_checks": "In 13 cases at such junctions, r²SCAN single points in VASP came within 0.02 eV of our DFT code's for one segregation energy each and any shift, and a finer k-mesh moved those by up to 0.02 eV. A longer search found no lower site for that energy. In eight more, with Li, Na, Cu, Br, Tl, Pb, Sc and Cd, r²SCAN in VASP came within 0.03 eV.", "limits": "This is one ordered interface at 0 K, with one dopant atom in each cell. It has no steps, dislocations, vacancies, clusters or second phases, which can dominate a real sample, and nothing tests whether so much of the dopant would dissolve.", "interface": "Calculated figures here are r²SCAN's, unless another method is named. The cell is a coherent (001) superlattice of 27 Å of Si and 28 Å of Si₀.₅Ge₀.₅, in the diamond structure, at r²SCAN's lattice constant of Si (a = 5.444 Å). The Si₀.₅Ge₀.₅ is compressed by 1.9% in the plane. The Si₀.₅Ge₀.₅ is an ordered stand-in for the random alloy, in which every atom has two Ge and two Si neighbours. The atoms and the period were relaxed in r²SCAN from the ideal lattice's sites. No intermixed or stepped interface was tried, and there are no dislocations.", "definitions": "The segregation energy is that of the cell with Be on the lowest site found at the interface, less that with it on the lowest found in one side's interior, both in place of Ge or Si. It is negative where the dopant prefers the interface, which reaches from about 3.6 Å under the boundary to 2.8 Å over it. The boundary is the height at which Si, below, meets Si₀.₅Ge₀.₅. The energies in sites count from that lowest site at the interface. Every cell is neutral and has one dopant, so in an interior too the dopants form a sheet. Its carriers can pass to the other side, 1 to 2 nm away, so that reference isn't a bulk crystal's at a set Fermi level. The shift is the rise that the dopant gives to the bands of Si₀.₅Ge₀.₅ against those of Si, from the electrostatic potential at each side's deep atoms, followed along its slope to the boundary. Only one of the cell's two interfaces is doped. An offset is the edge of Si₀.₅Ge₀.₅ less that of Si. Be was also tried as an interstitial, with DFT only where the potential put that near the lowest. Sites that replace different atoms are compared at the chemical potentials that the crystals Si and SiGe set.", "warnings": ["The alloy is one ordered arrangement. In r²SCAN two such alloys on Si departed from a steady trend with Ge by about 0.1 eV in the conduction offset and 0.06 eV in donors' energies, so smaller values needn't have a random alloy's sign."], "dopant_density_in_1e14_per_cm2": 1.69, "segregation_energy_eV": {"from the interior of Si": {"r2SCAN": -0.54, "HSE06": -0.57}, "from the interior of Si₀.₅Ge₀.₅": {"r2SCAN": 0.1, "HSE06": 0.12}}, "band_offset_shift_eV": {"r2SCAN": null, "HSE06": null}, "lowest_site_at_the_interface": {"relaxed_in": "r2SCAN", "place": "the second atomic layer of Si₀.₅Ge₀.₅", "sort": "in place of Si", "height_over_the_boundary_A": 2.1, "neighbours": "2 Si at 2.23 Å and 2 Ge at 2.24 Å", "replaces_atom": 87}, "partition_energy_eV": {"inside Si₀.₅Ge₀.₅ less inside Si": {"r2SCAN": -0.64, "HSE06": -0.69}}, "band_offsets_eV": {"r2SCAN": {"clean": {"valence": 0.33, "conduction": 0.1}}, "HSE06": {"clean": {"valence": 0.38, "conduction": 0.08}}}, "at_a_lower_density_in_r2SCAN": {"dopant_density_in_1e14_per_cm2": 0.84, "segregation_energy_eV": {"from the interior of Si": -0.56, "from the interior of Si₀.₅Ge₀.₅": 0.12}, "band_offset_shift_eV": null, "neighbours_at_the_interface": "2 Si at 2.22 to 2.23 Å and 2 Ge at 2.23 to 2.24 Å"}, "sites": [{"relaxed_in": "r2SCAN", "place": "the interior of Si", "sort": "in place of Si", "height_over_the_boundary_A": -14.3, "neighbours": "4 Si at 2.23 Å", "replaces_atom": 37, "counts_as_the_interface": false, "energy_eV": {"r2SCAN": 0.54, "HSE06": 0.57}}, {"relaxed_in": "r2SCAN", "place": "the sixth atomic layer of Si", "sort": "in place of Si", "height_over_the_boundary_A": -7.5, "neighbours": "4 Si at 2.23 to 2.24 Å", "replaces_atom": 57, "counts_as_the_interface": false, "energy_eV": {"r2SCAN": 0.52}}, {"relaxed_in": "r2SCAN", "place": "the third atomic layer of Si", "sort": "in place of Si", "height_over_the_boundary_A": -3.4, "neighbours": "4 Si at 2.23 Å", "replaces_atom": 69, "counts_as_the_interface": true, "energy_eV": {"r2SCAN": 0.46}, "band_offset_shift_eV": {"r2SCAN": null}}, {"relaxed_in": "r2SCAN", "place": "the first atomic layer of Si", "sort": "in place of Si", "height_over_the_boundary_A": -0.7, "neighbours": "3 Si at 2.22 to 2.23 Å and 1 Ge at 2.25 Å", "replaces_atom": 79, "counts_as_the_interface": true, "energy_eV": {"r2SCAN": 0.25}, "band_offset_shift_eV": {"r2SCAN": null}}, {"relaxed_in": "r2SCAN", "place": "the first atomic layer of Si₀.₅Ge₀.₅", "sort": "in place of Ge", "height_over_the_boundary_A": 0.7, "neighbours": "3 Si at 2.23 Å and 1 Ge at 2.24 Å", "replaces_atom": 81, "counts_as_the_interface": true, "energy_eV": {"r2SCAN": 0.24}, "band_offset_shift_eV": {"r2SCAN": null}}, {"relaxed_in": "r2SCAN", "place": "the first atomic layer of Si₀.₅Ge₀.₅", "sort": "in place of Si", "height_over_the_boundary_A": 0.7, "neighbours": "3 Si at 2.22 to 2.23 Å and 1 Ge at 2.25 Å", "replaces_atom": 83, "counts_as_the_interface": true, "energy_eV": {"r2SCAN": 0.16}, "band_offset_shift_eV": {"r2SCAN": null}}, {"relaxed_in": "r2SCAN", "place": "the second atomic layer of Si₀.₅Ge₀.₅", "sort": "in place of Ge", "height_over_the_boundary_A": 2.1, "neighbours": "2 Si at 2.22 to 2.23 Å and 2 Ge at 2.23 to 2.25 Å", "replaces_atom": 85, "counts_as_the_interface": true, "energy_eV": {"r2SCAN": 0.09, "HSE06": 0.11}, "band_offset_shift_eV": {"r2SCAN": null, "HSE06": null}}, {"relaxed_in": "r2SCAN", "place": "the second atomic layer of Si₀.₅Ge₀.₅", "sort": "in place of Si", "height_over_the_boundary_A": 2.1, "neighbours": "2 Si at 2.23 Å and 2 Ge at 2.24 Å", "replaces_atom": 87, "counts_as_the_interface": true, "energy_eV": {"r2SCAN": 0.0, "HSE06": 0.0}, "band_offset_shift_eV": {"r2SCAN": null, "HSE06": null}}, {"relaxed_in": "r2SCAN", "place": "the interior of Si₀.₅Ge₀.₅", "sort": "in place of Ge", "height_over_the_boundary_A": 13.3, "neighbours": "2 Si at 2.22 Å and 2 Ge at 2.23 to 2.24 Å", "replaces_atom": 117, "counts_as_the_interface": false, "energy_eV": {"r2SCAN": -0.02}}, {"relaxed_in": "r2SCAN", "place": "the interior of Si₀.₅Ge₀.₅", "sort": "in place of Si", "height_over_the_boundary_A": 13.3, "neighbours": "2 Si at 2.22 Å and 2 Ge at 2.24 Å", "replaces_atom": 119, "counts_as_the_interface": false, "energy_eV": {"r2SCAN": -0.1, "HSE06": -0.12}}], "change_in_an_electrons_potential_energy": {"about": "In r²SCAN, with the dopant on that lowest site: the median over the other atoms in slices of 4 Å, against the deep atoms of Si.", "height_over_the_boundary_A": [-26, -22, -18, -14, -10, -6, -2, 2, 6, 11, 14, 18, 22, 26], "eV": [-0.09, -0.07, -0.04, -0.01, 0.03, 0.09, 0.2, 0.29, 0.09, -0.06, -0.11, -0.13, -0.13, -0.11]}, "why_null": ["For r²SCAN's shift, HSE06's shift, the lower density's shift and a shift in sites: the doped cell has a partly filled band or bent bands, so that the shift depends on where it's read."], "structures": {"about": "Cartesian positions in Å, both relaxed in r²SCAN. The doped one has the lowest site at the interface, and began from PET-MAD's relaxed structure. Atoms count from 1.", "cell": [[7.6995, 0.0, 0.0], [0.0, 7.6995, 0.0], [0.0, 0.0, 55.3415]], "boundary_z": 27.25, "clean": ["Si 0.008 -0.029 0.707", "Si 3.858 3.821 0.707", "Si 3.843 0.025 0.694", "Si -0.007 3.874 0.694", "Si 1.928 0.006 2.065", "Si 5.778 3.856 2.066", "Si 5.772 -0.008 2.053", "Si 1.922 3.841 2.052", "Si 1.918 1.927 3.427", "Si 5.767 5.777 3.427", "Si 1.932 5.771 3.414", "Si 5.782 1.921 3.414", "Si 3.852 1.925 4.776", "Si 0.003 5.775 4.775", "Si 3.846 5.772 4.788", "Si -0.003 1.922 4.788", "Si 0.001 -0.004 6.144", "Si 3.850 3.846 6.144", "Si 3.849 0.001 6.142", "Si -0.001 3.851 6.142", "Si 1.925 0.000 7.505", "Si 5.775 3.850 7.505", "Si 5.774 -0.003 7.503", "Si 1.924 3.847 7.503", "Si 1.923 1.924 8.866", "Si 5.773 5.774 8.866", "Si 1.926 5.773 8.864", "Si 5.775 1.923 8.864", "Si 3.850 1.924 10.226", "Si 0.000 5.773 10.226", "Si 3.849 5.773 10.227", "Si -0.001 1.924 10.227", "Si -0.001 -0.002 11.588", "Si 3.850 3.848 11.588", "Si 3.849 -0.001 11.588", "Si 0.000 3.849 11.588", "Si 1.924 -0.001 12.949", "Si 5.774 3.849 12.949", "Si 5.774 -0.001 12.949", "Si 1.925 3.848 12.949", "Si 1.925 1.923 14.311", "Si 5.774 5.773 14.311", "Si 1.924 5.774 14.310", "Si 5.774 1.924 14.310", "Si 3.849 1.923 15.672", "Si 0.000 5.773 15.672", "Si 3.849 5.774 15.672", "Si 0.000 1.924 15.672", "Si -0.001 -0.001 17.032", "Si 3.849 3.849 17.032", "Si 3.850 -0.002 17.034", "Si 0.000 3.848 17.034", "Si 1.923 -0.001 18.394", "Si 5.773 3.849 18.393", "Si 5.775 0.000 18.395", "Si 1.925 3.849 18.395", "Si 1.925 1.923 19.755", "Si 5.775 5.773 19.755", "Si 1.924 5.775 19.757", "Si 5.774 1.925 19.757", "Si 3.849 1.922 21.118", "Si -0.001 5.772 21.118", "Si 3.851 5.778 21.116", "Si 0.001 1.928 21.116", "Si -0.003 0.002 22.472", "Si 3.847 3.852 22.472", "Si 3.852 -0.001 22.485", "Si 0.003 3.849 22.485", "Si 1.917 -0.001 23.833", "Si 5.768 3.848 23.833", "Si 5.782 0.004 23.846", "Si 1.932 3.854 23.846", "Si 1.929 1.919 25.195", "Si 5.779 5.769 25.195", "Si 1.922 5.784 25.208", "Si 5.772 1.934 25.208", "Si 3.844 1.901 26.567", "Si -0.007 5.751 26.567", "Si 3.858 5.804 26.553", "Si 0.008 1.955 26.553", "Ge -0.032 0.011 27.934", "Ge 3.818 3.860 27.934", "Si 3.875 -0.005 27.949", "Si 0.025 3.845 27.950", "Ge 1.940 -0.030 29.343", "Ge 5.789 3.819 29.343", "Si 5.756 0.026 29.358", "Si 1.906 3.877 29.358", "Ge 1.954 1.942 30.748", "Ge 5.804 5.792 30.748", "Si 1.897 5.758 30.763", "Si 5.746 1.907 30.763", "Si 3.866 1.905 32.169", "Si 0.016 5.754 32.169", "Ge 3.832 5.799 32.154", "Ge -0.018 1.949 32.154", "Ge -0.024 -0.017 33.567", "Ge 3.826 3.833 33.566", "Si 3.870 0.018 33.569", "Si 0.020 3.867 33.569", "Ge 1.945 -0.023 34.973", "Ge 5.794 3.827 34.972", "Si 5.754 0.022 34.976", "Si 1.905 3.871 34.975", "Ge 1.948 1.946 36.379", "Ge 5.797 5.796 36.379", "Si 1.903 5.756 36.381", "Si 5.753 1.907 36.381", "Si 3.869 1.906 37.788", "Si 0.018 5.756 37.787", "Ge 3.828 5.797 37.785", "Ge -0.021 1.948 37.785", "Ge -0.023 -0.020 39.192", "Ge 3.827 3.830 39.192", "Si 3.869 0.020 39.192", "Si 0.019 3.870 39.192", "Ge 1.945 -0.021 40.598", "Ge 5.796 3.829 40.598", "Si 5.754 0.021 40.598", "Si 1.904 3.871 40.598", "Ge 1.945 1.948 42.004", "Ge 5.796 5.797 42.004", "Si 1.904 5.756 42.004", "Si 5.754 1.906 42.004", "Si 3.869 1.907 43.410", "Si 0.019 5.756 43.410", "Ge 3.827 5.797 43.410", "Ge -0.023 1.947 43.411", "Ge -0.022 -0.021 44.818", "Ge 3.828 3.829 44.817", "Si 3.868 0.021 44.815", "Si 0.018 3.871 44.815", "Ge 1.948 -0.020 46.224", "Ge 5.796 3.830 46.224", "Si 5.752 0.021 46.221", "Si 1.903 3.870 46.221", "Ge 1.945 1.949 47.629", "Ge 5.793 5.799 47.630", "Si 1.904 5.755 47.627", "Si 5.754 1.905 47.627", "Si 3.870 1.909 49.033", "Si 0.019 5.759 49.032", "Ge 3.825 5.792 49.036", "Ge -0.024 1.943 49.036", "Ge -0.018 -0.023 50.448", "Ge 3.832 3.826 50.448", "Si 3.865 0.022 50.433", "Si 0.016 3.872 50.433", "Ge 1.954 -0.016 51.854", "Ge 5.804 3.833 51.854", "Si 5.746 0.018 51.839", "Si 1.897 3.869 51.839", "Ge 1.939 1.957 53.259", "Ge 5.790 5.806 53.259", "Si 1.906 5.749 53.245", "Si 5.756 1.899 53.244", "Si 3.875 1.930 54.652", "Si 0.025 5.780 54.653", "Ge 3.818 5.765 54.668", "Ge -0.032 1.915 54.668"], "doped": ["Si 0.014 0.021 0.696", "Si 3.863 3.871 0.696", "Si 3.848 0.074 0.682", "Si -0.001 3.924 0.682", "Si 1.934 0.056 2.056", "Si 5.784 3.906 2.056", "Si 5.778 0.041 2.043", "Si 1.928 3.891 2.043", "Si 1.923 1.977 3.419", "Si 5.773 5.826 3.419", "Si 1.938 5.820 3.406", "Si 5.788 1.971 3.406", "Si 3.858 1.975 4.769", "Si 0.009 5.825 4.769", "Si 3.853 5.822 4.782", "Si 0.003 1.973 4.782", "Si 0.007 0.046 6.139", "Si 3.857 3.896 6.139", "Si 3.855 0.052 6.137", "Si 0.005 3.902 6.137", "Si 1.931 0.050 7.502", "Si 5.781 3.900 7.502", "Si 5.780 0.048 7.500", "Si 1.930 3.897 7.500", "Si 1.930 1.974 8.865", "Si 5.780 5.824 8.865", "Si 1.932 5.823 8.863", "Si 5.782 1.973 8.863", "Si 3.856 1.974 10.225", "Si 0.006 5.823 10.225", "Si 3.855 5.823 10.227", "Si 0.006 1.973 10.227", "Si 0.006 0.048 11.589", "Si 3.856 3.898 11.589", "Si 3.856 0.049 11.589", "Si 0.006 3.898 11.589", "Si 1.931 0.048 12.952", "Si 5.781 3.898 12.952", "Si 5.781 0.048 12.952", "Si 1.931 3.898 12.952", "Si 1.931 1.973 14.315", "Si 5.781 5.823 14.314", "Si 1.931 5.823 14.314", "Si 5.781 1.973 14.315", "Si 3.856 1.973 15.677", "Si 0.006 5.822 15.677", "Si 3.856 5.823 15.677", "Si 0.006 1.973 15.678", "Si 0.005 0.048 17.040", "Si 3.856 3.898 17.039", "Si 3.856 0.048 17.041", "Si 0.006 3.898 17.041", "Si 1.930 0.047 18.402", "Si 5.780 3.898 18.403", "Si 5.781 0.048 18.404", "Si 1.932 3.898 18.404", "Si 1.931 1.972 19.765", "Si 5.780 5.822 19.766", "Si 1.931 5.824 19.766", "Si 5.780 1.974 19.766", "Si 3.855 1.970 21.130", "Si 0.006 5.821 21.129", "Si 3.855 5.824 21.129", "Si 0.007 1.975 21.127", "Si 0.003 0.049 22.485", "Si 3.851 3.897 22.487", "Si 3.859 0.047 22.497", "Si 0.007 3.898 22.495", "Si 1.925 0.045 23.850", "Si 5.774 3.896 23.847", "Si 5.788 0.051 23.861", "Si 1.934 3.899 23.860", "Si 1.929 1.966 25.212", "Si 5.785 5.815 25.211", "Si 1.929 5.827 25.220", "Si 5.778 1.982 25.221", "Si 3.847 1.928 26.582", "Si 0.003 5.821 26.586", "Si 3.862 5.875 26.572", "Si 0.010 1.970 26.578", "Ge -0.152 0.049 27.994", "Ge 3.841 3.908 27.932", "Si 3.975 0.047 27.986", "Si 0.017 3.890 27.944", "Ge 1.944 0.012 29.282", "Ge 5.799 3.868 29.371", "Be 5.754 0.081 29.339", "Si 1.912 3.920 29.339", "Ge 1.953 1.971 30.717", "Ge 5.817 5.964 30.646", "Si 1.902 5.815 30.732", "Si 5.743 1.855 30.684", "Si 3.890 1.952 32.118", "Si -0.007 5.794 32.112", "Ge 3.869 5.844 32.094", "Ge -0.044 1.997 32.100", "Ge -0.022 0.027 33.515", "Ge 3.825 3.881 33.519", "Si 3.868 0.061 33.521", "Si 0.021 3.913 33.524", "Ge 1.944 0.021 34.927", "Ge 5.793 3.872 34.925", "Si 5.755 0.067 34.927", "Si 1.905 3.919 34.930", "Ge 1.948 1.991 36.334", "Ge 5.797 5.842 36.335", "Si 1.903 5.802 36.340", "Si 5.753 1.950 36.338", "Si 3.869 1.951 37.746", "Si 0.018 5.801 37.747", "Ge 3.829 5.842 37.744", "Ge -0.021 1.994 37.742", "Ge -0.022 0.026 39.153", "Ge 3.828 3.875 39.154", "Si 3.870 0.065 39.154", "Si 0.020 3.915 39.154", "Ge 1.946 0.025 40.562", "Ge 5.796 3.874 40.562", "Si 5.755 0.067 40.562", "Si 1.905 3.916 40.562", "Ge 1.947 1.993 41.971", "Ge 5.797 5.843 41.970", "Si 1.906 5.801 41.971", "Si 5.756 1.951 41.971", "Si 3.871 1.952 43.379", "Si 0.021 5.802 43.379", "Ge 3.829 5.843 43.379", "Ge -0.021 1.993 43.380", "Ge -0.019 0.025 44.789", "Ge 3.831 3.875 44.788", "Si 3.871 0.067 44.787", "Si 0.021 3.917 44.787", "Ge 1.949 0.027 46.197", "Ge 5.799 3.877 46.197", "Si 5.755 0.067 46.195", "Si 1.906 3.917 46.195", "Ge 1.948 1.996 47.606", "Ge 5.797 5.845 47.606", "Si 1.908 5.801 47.603", "Si 5.758 1.952 47.603", "Si 3.873 1.957 49.011", "Si 0.023 5.806 49.011", "Ge 3.829 5.841 49.014", "Ge -0.021 1.991 49.014", "Ge -0.014 0.024 50.428", "Ge 3.836 3.874 50.428", "Si 3.870 0.069 50.413", "Si 0.020 3.919 50.413", "Ge 1.958 0.032 51.836", "Ge 5.808 3.882 51.836", "Si 5.750 0.066 51.821", "Si 1.901 3.916 51.821", "Ge 1.945 2.005 53.244", "Ge 5.795 5.854 53.244", "Si 1.911 5.797 53.229", "Si 5.761 1.947 53.229", "Si 3.881 1.980 54.639", "Si 0.031 5.830 54.639", "Ge 3.823 5.815 54.654", "Ge -0.027 1.965 54.654"]}, "run_times": ["r²SCAN relaxation in our DFT code, 30 runs (160 to 320 atoms): 76 to 362 s each on 16 vCPUs (AMD EPYC).", "search of the dopant's sites with the learned potential PET-MAD (160 atoms): 541 s on 16 vCPUs (AMD EPYC).", "r²SCAN single point in our DFT code, 33 runs (2 to 160 atoms): 4 to 381 s each on 16 vCPUs (AMD EPYC, Intel Xeon).", "HSE06 single point in our DFT code, 5 runs (160 atoms): 142 to 195 s each on 32 vCPUs (AMD EPYC).", "HSE06 single point in our DFT code, 7 runs (2 to 160 atoms): 7 to 260 s each on 16 vCPUs (AMD EPYC, Intel Xeon).", "r²SCAN single point in our DFT code, 4 runs (320 atoms): 284 to 396 s each on 32 vCPUs (AMD EPYC).", "r²SCAN band edges of a bulk crystal in our DFT code, 4 runs (2 to 8 atoms): 4 to 14 s each on 16 vCPUs (AMD EPYC).", "HSE06 band edges of a bulk crystal in our DFT code, 2 runs (2 to 8 atoms): 6 to 22 s each on 16 vCPUs (AMD EPYC)."]}